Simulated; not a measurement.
{"formula": "GeSiS3", "space_group": "P2_1/c", "property": "point defect", "of": {"defect": "S on Si's site"}, "method": {"name": "HSE06 supercell at one k-point, with the atoms held where r²SCAN+rVV10 left them after a search in PBEsol, and corrected for its size", "program": "VASP 6.6.1, with our DFT code for the band gap and the permittivities, and pydefect 0.10.1 for the correction", "known_error": "This sort of defect wasn't checked systematically, but donors' levels deeper than 0.1 eV were 0.3 eV from measured ones on average, and anion vacancies' 0.5 eV; it binds localised holes less deeply than our study in r²SCAN, by up to 2 eV in the widest gaps."}, "notes": ["Charges from +2 to −4 were calculated, in a supercell of 60 atoms whose images lie 10.5 Å apart. There, at one mean-value k-point, away from Γ, VASP relaxed 29 defect structures with PBEsol, and then, with r²SCAN+rVV10, the best at each charge that the defect held. A relaxation stops, often at its first step in the second functional, once it is predicted to gain under 4 meV more in the first or 8 meV in the second, and that gain is counted. One that runs out of steps may have up to 50 meV left. The size correction (after Kumagai and Oba) uses a static permittivity of 5.9 to 14.5 by axis.", "The remaining notes are on the crystal's structure and ground state.", "The gap in r²SCAN+rVV10 is typically 20 to 30% too narrow, by our tests."], "caution": "Some of these results are doubtful; see the notes after them.", "values": {"host_band_gap_eV": 2.9, "stable_charges": [2, 0, -1, -2, -3], "further_charges_may_be_stable": true, "transition_levels": [{"charges": "+2/0", "above_valence_band_eV": 0.56, "below_conduction_band_eV": 2.34}, {"charges": "0/-1", "above_valence_band_eV": 1.14, "below_conduction_band_eV": 1.76}, {"charges": "-1/-2", "above_valence_band_eV": 1.45, "below_conduction_band_eV": 1.45}, {"charges": "-2/-3", "above_valence_band_eV": 2.64, "below_conduction_band_eV": 0.26}]}, "structure": {"cell": {"a": 7.05, "b": 10.491, "c": 6.562, "beta": 107.14}, "sites": [["Ge", "4e", 0.1244, 0.0429, 0.2774], ["Si", "4e", 0.3083, 0.7245, 0.4861], ["S", "4e", 0.0492, 0.664, 0.9], ["S", "4e", 0.2169, 0.5296, 0.4398], ["S", "4e", 0.5084, 0.7355, 0.8039]], "relaxed_in": "r²SCAN+rVV10", "starting_structure": "a calculated one from the Alexandria database"}, "ground_state": {"method": "r²SCAN+rVV10", "program": "our DFT code", "energy_above_hull_meV_per_atom": 26, "magnetic_order": "none"}, "notes_on_the_results": {"notes": ["VASP then ran HSE06 on eight of the defect's structures and on the perfect cell, with the atoms held. Those are the states that were stable in r²SCAN or might become so, and the hybrid hasn't tested any other charge. The valence-band top is the perfect cell's highest level, moved by r²SCAN's step from its k-point to the true top, and the gap of 2.9 eV is HSE06's by our DFT code.", "As the Fermi level rises through the gap, the defect's charge goes from +2 to 0, then −1, then −2, then −3. (+2/0) lies 0.56 eV above the valence-band top and 2.34 eV below the conduction-band bottom. It takes more than one electron at once, but there the charge +1 lies 0.04 eV higher, so near that a negative U isn't shown. (0/−1) lies 1.14 eV above the valence-band top and 1.76 eV below the conduction-band bottom. (−1/−2) lies 1.45 eV above the valence-band top and 1.45 eV below the conduction-band bottom. (−2/−3) lies 2.64 eV above the valence-band top and 0.26 eV below the conduction-band bottom.", "Counting from the valence-band top, the study from r²SCAN+rVV10's energies, in the same gap, has (+2/+1) at 0.37 eV; (+1/0) at 0.63 eV; (0/−1) unsettled at 0.75 eV; (−1/−2) at 1.60 eV; (−2/−3) at 2.35 eV. That study's energy at a charge of −1 isn't plain r²SCAN's, whose self-interaction tends to spread a carrier. The trapped hole's energy is taken from its orbital, as calculated in the same structure without that carrier.", "At a charge of +2, it has 3 S at 2.00 to 2.15 Å, where Si had 4 S at 2.10 to 2.15 Å (of which 1 S is now 4.08 Å away), and lies 1.3 Å off the site, and one S atom has moved 1.1 Å away from the defect's site. At a charge of 0, it has 3 S at 2.04 to 2.09 Å, where Si had 4 S at 2.10 to 2.15 Å (of which 1 S is now 3.06 Å away), and lies 0.4 Å off the site, and one S atom has moved 1.2 Å off its site. At a charge of −1, with one unpaired electron and 65% of the atoms' spin on one Ge and one S, it has 2 S at 2.05 to 2.09 Å, where Si had 4 S at 2.10 to 2.15 Å (of which 2 S are now 3.43 to 4.00 Å away), and lies 2.0 Å off the site, and one Ge atom has moved 1.1 Å towards the defect's site. At a charge of −2, it has 2 S at 2.05 to 2.10 Å, where Si had 4 S at 2.10 to 2.15 Å (of which 2 S are now 3.58 to 3.88 Å away), and lies 1.9 Å off the site, and one S atom has moved 1.1 Å off its site. At a charge of −3, with one unpaired electron and 69% of the atoms' spin on two S, it has 1 S at 2.03 Å, where Si had 4 S at 2.10 to 2.15 Å (of which 3 S are now 2.86 to 4.35 Å away), and lies 2.4 Å off the site, and one S atom has moved 0.9 Å off its site.", "With self-interaction taken out, the study in r²SCAN traps a hole 1.60 eV from the valence-band top, at a charge of −1. Methods can differ by half an eV or more on such a carrier, even on one structure.", "That near the conduction-band bottom, and at so high a charge, (−2/−3) may not lie in the gap at all, given the error of the correction for the cell's size.", "At a charge of −1 and −3 it has moved so far that it is really an interstitial beside a vacancy. Only the nearest neighbours are listed, so longer bonds may be left out.", "HSE06 often makes so wide a gap too narrow, by a few tenths of an eV or, in the widest, by over 2 eV, so levels may lie further from one edge or both than is given, and one just inside the true gap may be missed."]}, "run_times": {"this_property": ["Our DFT code, r²SCAN single point, 2 runs (20 atoms): 10 s (24 k-points) and 17 s (90 k-points) on 4 vCPUs (Intel Xeon 6975P-C).", "Our DFT code, r²SCAN single point with band energies, 3 runs (20 atoms, 24 k-points): from 11 s (bands at 17 k-points) to 36 s (bands at 78 k-points) on 4 vCPUs, summing to 65 s.", "Our DFT code, r²SCAN single point with band energies (20 atoms, 48 k-points, bands at 4 k-points): 3 s on one H100 GPU.", "Our DFT code, HSE06 single point with band energies (20 atoms, 24 k-points, bands at 2 k-points): 3.9 min on 16 vCPUs (AMD EPYC).", "Our DFT code, r²SCAN DFPT Γ-point phonons, permittivity and Born charges with their ground state (20 atoms, 32 k-points, further k-points of its own for the field's response): 2.5 min on 4 vCPUs (AMD EPYC 9R45).", "pydefect, finite-size charge corrections, 46 runs: 2 to 8 s each on 4 vCPUs (AMD EPYC), summing to 2.0 min.", "Its runs, timed or not, include those on the perfect crystal, and the semilocal search for the defect's structures."]}}